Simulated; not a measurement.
{"formula": "Sr2YAlTe5", "space_group": "Cmc2_1", "property": "point defect", "of": {"defect": "Ni on Y's site"}, "method": {"name": "r²SCAN+rVV10 supercell at one k-point, searched from several starting structures in PBEsol, corrected for its size, and set against HSE06's band edges", "program": "VASP 6.6.1, with our DFT code for the band edges and the permittivity, and pydefect 0.10.1 for the correction", "known_error": "Twenty-nine levels of Ti to Cu, nearly all in tetrahedral semiconductors, were 0.2 eV from measured ones on average, but both in gaps of over 3.5 eV were 0.8 too high; formation energies were 0.5 eV off for Schottky and Frenkel pairs, nearly all in halides, and a like calculation of neutral oxygen vacancies was 0.8 eV off."}, "notes": ["Charges from +3 to −3 were calculated, in a supercell of 54 atoms whose images lie 11.9 Å apart. There, at one mean-value k-point, away from Γ, VASP relaxed 41 defect structures with PBEsol, and then, with r²SCAN+rVV10, the best at each charge that the defect held. A relaxation stops, often at its first step in the second functional, once it is predicted to gain under 4 meV more in the first or 8 meV in the second, and that gain is counted. One that runs out of steps may have up to 50 meV left. The size correction (after Kumagai and Oba) uses a static permittivity of 13.4 to 14.5 by axis.", "Only the nearest neighbours are listed, so longer bonds may be left out.", "The remaining notes are on the crystal's structure and ground state.", "The gap in r²SCAN+rVV10 is typically 20 to 30% too narrow, by our tests.", "With spin–orbit coupling a gap in r²SCAN+rVV10 is usually too narrow, so it needn't be nearer the real one than the gap without."], "caution": "Some of these results are doubtful; see the notes after them.", "values": {"stable_charges": null, "transition_levels": null, "formation_energy_with_fermi_level_at_valence_band_top_eV": null, "formation_energy_with_fermi_level_in_mid_gap_eV": null}, "structure": {"cell": {"a": 4.361, "b": 19.802, "c": 13.788}, "sites": [["Sr", "4a", 0, 0.1196, 0], ["Sr", "4a", 0, 0.1237, 0.3566], ["Y", "4a", 0, 0.2044, 0.6563], ["Al", "4a", 0, 0.4393, 0.255], ["Te", "4a", 0, 0.0429, 0.6451], ["Te", "4a", 0, 0.2945, 0.0046], ["Te", "4a", 0, 0.3124, 0.3172], ["Te", "4a", 0, 0.3554, 0.6767], ["Te", "4a", 0, 0.5014, 0.4177]], "relaxed_in": "r²SCAN+rVV10", "starting_structure": "a calculated one from the Alexandria database"}, "ground_state": {"method": "r²SCAN+rVV10", "program": "our DFT code", "energy_above_hull_meV_per_atom": 9, "magnetic_order": "none"}, "notes_on_the_results": {"notes": ["The band edges are HSE06's, by our DFT code, 1.8 eV apart. Aligned by the mean electrostatic potential, HSE06's valence-band top lies 0.25 eV below r²SCAN+rVV10's, and its conduction-band bottom 0.10 eV above r²SCAN+rVV10's, whose gap is 1.41 eV with the supercell's settings. These values leave out spin–orbit coupling, which narrows the ground state's gap by 0.24 eV. Unless it is said below, a deep level stays put while those edges move, so its depth changes by that edge's shift.", "The defect's levels aren't settled, since at a charge of −3 a run didn't finish or didn't settle.", "The study goes on without counting those runs of the defect, so none of the numbers below is settled. As the Fermi level rises through the gap, the defect's charge goes from +1 to 0, then −1, then −3. (+1/0) lies 0.28 eV above the valence-band top and 1.49 eV below the conduction-band bottom. (0/−1) lies 0.67 eV above the valence-band top and 1.09 eV below the conduction-band bottom. (−1/−3) lies 1.72 eV above the valence-band top and 0.05 eV below the conduction-band bottom. It takes more than one electron at once, but there the charge −2 lies 0.03 eV higher, so near that a negative U isn't shown.", "At a charge of −1, with two unpaired electrons and 80% of the atoms' spin on one Ni, it has 5 Te at 2.72 to 2.88 Å, where Y had 6 Te at 3.00 to 3.20 Å (of which 1 Te is now 3.54 Å away), and lies 0.3 Å off the site. At a charge of 0, with one unpaired electron and 78% of the atoms' spin on one Ni, it has 5 Te at 2.63 to 2.75 Å, where Y had 6 Te at 3.00 to 3.20 Å (of which 1 Te is now 3.62 Å away). At a charge of +1, it has 6 Te at 2.66 to 2.73 Å, where Y had 6 Te at 3.00 to 3.20 Å. At a charge of −3, it has 1 Al at 2.27 Å, 3 Te at 2.51 to 2.58 Å and 1 Y at 2.96 Å, where Y had 6 Te at 3.00 to 3.20 Å (of which 3 Te are now 4.32 to 4.37 Å away), and lies 1.7 Å off the site.", "Formation energy, not settled: 1.48 eV with the Fermi level in mid-gap (1.41 eV at the valence-band top and 0.50 eV at the conduction-band bottom), under the conditions of growth that favour the defect most, with chemical potentials, counted from the elements at 0 K, of −0.25 eV for Ni and −3.86 eV for Y, in equilibrium with solid SrTe from the Materials Project, solid SrAl₂Te₄ (structure by analogy), solid SrY₂Te₄ (structure by analogy), solid NiAl from the Materials Project and solid NiTe₂ from the Materials Project. These energies put the crystal 9 meV per atom above its competing phases of other formulas, which is within the functional's error, so it is taken as level with them, which narrows the chemical potentials' range or fixes them.", "At a charge of 0 the defect can capture an electron from the conduction-band bottom, which frees 1.09 eV. Its luminescence isn't settled, since its levels aren't, so these numbers are only for information. The atoms then move, by 5.6 amu^½ Å in mass-weighted distance, and give 0.38 eV to phonons, so the emission peaks at 0.72 eV. Of that relaxation, 0.11 eV is the correction for the cell's size, mostly for the ions' polarisation beyond it. The motion and its forces are only those within the cell. By the forces that set off that motion, the phonons' mean energy is 14 meV, and so the Huang–Rhys factor is 26. That makes the band 0.17 eV wide at half its height in the cold, and 0.33 eV at 300 K. The two states' parabolas cross 0.34 eV up, which is the classical barrier to capture without light. Any error in HSE06's gap passes into these energies.", "At a charge of −3 at least one starting structure didn't settle, or rearranged the whole cell, and is left out. Where Ni has a partly filled d or f shell, its levels are less sure, since r²SCAN misplaces such a shell. That near the conduction-band bottom, and at so high a charge, (−1/−3) may not lie in the gap at all, given the error of the correction for the cell's size."]}, "run_times": {"this_property": ["Our DFT code, r²SCAN single point, 2 runs (18 atoms): 27 s (20 k-points) and 69 s (80 k-points) on 4 vCPUs (AMD EPYC).", "Our DFT code, r²SCAN single point with band energies (18 atoms, 20 k-points, bands at 54 k-points): 29 s on 16 vCPUs (AMD EPYC).", "Our DFT code, r²SCAN single point with band energies, 3 runs (18 atoms): from 31 s (20 k-points, bands at 10 k-points) to 64 s (60 k-points, bands at 4 k-points) on 4 vCPUs, summing to 2.1 min.", "Our DFT code, HSE06 single point (18 atoms, 24 k-points): 4.6 min on 32 vCPUs (Intel Xeon).", "Our DFT code, r²SCAN DFPT Γ-point phonons, permittivity and Born charges with their ground state (18 atoms, 24 k-points, 162-point k-mesh for the density and further k-points of its own for the field's response): 4.7 min on 16 vCPUs (Intel Xeon).", "pydefect, finite-size charge corrections, 48 runs: 2 to 4 s each on 4 vCPUs, summing to 1.8 min.", "Its runs, timed or not, include those on the perfect crystal, and any on an element, but not those behind its hull of competing phases."]}}